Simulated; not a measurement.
{"formula": "RhPd2Al2", "space_group": "Cmmm", "property": "electric field gradients and quadrupole couplings", "method": {"name": "r²SCAN", "program": "our DFT code", "known_error": "In our tests on 74 crystals, 83 quadrupole couplings of various elements lay typically 10% from the measured ones, and within 25% four times in five, though small ones can be far off."}, "notes": ["The gradients are for atoms at rest. Vzz is the tensor's principal value of largest size. A coupling is the size of eQVzz/h, for the isotope's tabulated quadrupole moment Q (Stone, IAEA, INDC(NDS)-0833, 2021).", "The gradient at Pd is what is left of large parts that cancel. In our repeats of gradients over 0.3 × 10²¹ V/m² that passed our other checks, our DFT code's and VASP's sizes differed by over a quarter at 3 of 36 sites of Pd and 12 of 55 of Pt."], "caution": "Some of these results are doubtful; see the notes after them.", "values": {"sites": {"Rh": {"Vzz_1e21_V_per_m2": 1.99, "asymmetry": 0.41}, "Pd": {"Vzz_1e21_V_per_m2": 2.1, "asymmetry": 0.72, "isotope": "105Pd", "quadrupole_coupling_size_MHz": 33.5, "highest_NQR_line_MHz": 9.26}, "Al": {"Vzz_1e21_V_per_m2": 0.05, "asymmetry": 0.84, "Vzz_axis": "along a", "isotope": "27Al", "quadrupole_coupling_size_MHz": 0.181, "highest_NQR_line_MHz": 0.049}}}, "structure": {"cell": {"a": 2.93, "b": 16.735, "c": 2.928}, "sites": [["Rh", "2a", 0, 0, 0], ["Pd", "4i", 0, 0.1795, 0], ["Al", "4j", 0, 0.4081, 0.5]], "relaxed_in": "r²SCAN", "starting_structure": "a calculated one from the Alexandria database"}, "ground_state": {"method": "r²SCAN", "program": "our DFT code", "energy_above_hull_meV_per_atom": 70, "magnetic_order": "none"}, "notes_on_the_results": {"notes": ["By Löwdin's projections, Al's p orbital along the axis of Vzz holds 0.72 electrons, and the two across it 0.74 each on average. These counts move charge from anions to cations, so they compare only between sites with like neighbours, and to about 0.03 electron. In our tests an imbalance of under 0.2 electron followed the gradient poorly.", "At Rh and Pd, a coarser mesh of k-points may change the gradient by up to a quarter, or by 0.04 × 10²¹ V/m² where it is small.", "Where the asymmetry is near 1, Vzz's sign and axis say little."]}, "run_times": {"this_property": ["Our DFT code, r²SCAN single point with electric field gradients (5 atoms, 5,760 k-points): 12 s on 16 vCPUs (AMD EPYC).", "Our DFT code, r²SCAN single point with electric field gradients (5 atoms, 2,700 k-points): 14 s on 4 vCPUs (AMD EPYC).", "Our DFT code, r²SCAN single point (5 atoms, 1,152 k-points): 17 s on 4 vCPUs (AMD EPYC).", "Together these used 5.3 vCPU-minutes."]}}